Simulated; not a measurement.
{"formula": "La2Rh3SnGe4", "space_group": "P-4m2", "property": "orbital make-up of the electronic states", "method": {"name": "r²SCAN, with Löwdin's projections of the states", "program": "our DFT code", "known_error": "In our tests on 61 crystals, our DFT code and VASP agreed within 0.05 eV on a centre and 1 point on a share nine times in ten, but another choice of orbitals often changes a share by 10 to 60% of itself, and typically moves a centre by 0.1 eV, or by 0.3 for an early metal's d and 0.7 for a metal's p."}, "notes": ["Our DFT code projects the states on free atoms' orbitals, made orthogonal by Löwdin's method, and our own script averages over energy, so counts and shares are approximate.", "A shell's centre is the mean energy of the middle 80% of its filled states, over all its element's atoms, and its marks are the means around their 10% and 90% points. Its count includes its share of the bonds, so a formally empty shell has one too.", "Energies are from the Fermi level, and states are counted down to −12 eV, or −17 for La 5d, Sn 5s, Sn 5p, Ge 4s and Ge 4p. A shell may have gaps between its marks, so its centre is a mean and needn't be a level. Weight in a distant band can pull a mark far out, and the centre too.", "Densities of states are of both spins, and are converged to about 5%, except beside narrow peaks and in dips. Those at the Fermi level are averaged over about 0.1 eV, so beside a steep edge they take in its tail.", "The rest of the states lies in shells that aren't named, such as most elements' outer s, or in no orbital, as between the atoms. Most metals' empty p shells aren't projected on, so their neighbours' counts and shares take in part of that weight.", "The d shell of La is wide enough to take in part of the neighbours' states, so its weight in the filled states and at the Fermi level can be too high.", "The f shell of La is empty in the free atom, so its count is mixed in from other states, and its weight in the filled states and at the Fermi level depends much on the projection.", "These states are calculated without spin–orbit coupling, which would split Sn 5p."], "values": {"filled_shells": {"La 5d": {"electrons_per_atom": 2.2, "centre_eV": -2.56, "lower_mark_eV": -8.1, "upper_mark_eV": -0.3}, "La 4f": {"electrons_per_atom": 0.2, "centre_eV": -1.76, "lower_mark_eV": -5.2, "upper_mark_eV": -0.3}, "Rh 4d": {"electrons_per_atom": 8.4, "centre_eV": -2.49, "lower_mark_eV": -4.5, "upper_mark_eV": -0.9}, "Sn 5s": {"electrons_per_atom": 1.2, "centre_eV": -8.21, "lower_mark_eV": -11.0, "upper_mark_eV": -3.2}, "Sn 5p": {"electrons_per_atom": 2.5, "centre_eV": -4.08, "lower_mark_eV": -9.3, "upper_mark_eV": -1.0}, "Ge 4s": {"electrons_per_atom": 1.3, "centre_eV": -8.98, "lower_mark_eV": -10.6, "upper_mark_eV": -4.1}, "Ge 4p": {"electrons_per_atom": 2.7, "centre_eV": -3.29, "lower_mark_eV": -6.4, "upper_mark_eV": -0.6}}, "states_at_the_fermi_level_per_eV_per_atom": 0.4, "mean_states_per_eV_per_atom_in_ranges_from_the_fermi_level": {"−1.5 to 0 eV": 0.74, "−0.3 to 0 eV": 0.51, "0 to 0.3 eV": 0.4, "0 to 1.5 eV": 0.34}, "shares_at_the_fermi_level_percent": {"Rh 4d": 31, "Ge 4p": 26, "La 5d": 24, "Ge 4s": 4, "Sn 5p": 4, "La 4f": 3, "Sn 5s": 2, "the rest": 6}, "states_at_the_fermi_level_per_eV_per_atom_of_its_element": {"La 5d": 0.49, "La 4f": 0.068, "Rh 4d": 0.42, "Sn 5s": 0.076, "Sn 5p": 0.15, "Ge 4s": 0.04, "Ge 4p": 0.26}}, "structure": {"cell": {"a": 4.338, "c": 10.489}, "sites": [["La", "2g", 0, 0.5, 0.2656], ["Rh", "1a", 0, 0, 0], ["Rh", "2g", 0, 0.5, 0.6151], ["Sn", "1b", 0.5, 0.5, 0], ["Ge", "1c", 0.5, 0.5, 0.5], ["Ge", "1d", 0, 0, 0.5], ["Ge", "2g", 0, 0.5, 0.8449]], "relaxed_in": "r²SCAN", "starting_structure": "a calculated one from the Alexandria database"}, "ground_state": {"method": "r²SCAN", "program": "our DFT code", "energy_above_hull_meV_per_atom": 81, "magnetic_order": "none"}, "notes_on_the_results": {"notes": ["Within 1.5 eV of the Fermi level the density of states, per eV and atom and averaged over about 0.1 eV, is highest (0.93) at −1.25 eV. It stays above half of that from −2.58 to −0.12 eV, which reaches beyond those 1.5 eV. Within 1.5 eV of the Fermi level it is lowest (0.23) at +1.45 eV."]}, "run_times": {"this_property": ["Our DFT code, r²SCAN single point with density of states (10 atoms, 256 k-points, 1,575-point k-mesh for the density of states): 30 s on 16 vCPUs (AMD EPYC)."]}}